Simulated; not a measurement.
{"material": "Au₅Sn on AlN(0001)", "family": "contacts to nitride semiconductors", "design": {"semiconductor": "AlN", "face": "(0001)", "contact": "Au5Sn"}, "name": "Au₅Sn on AlN(0001)", "semiconductor": "AlN", "semiconductor_face": "(0001)", "contact": "Au5Sn", "contact_structure": "relaxed from COD 1510571", "contact_space_group": "R32", "spin": "none, so any magnetic order is left out", "terminating_element": null, "segregated_element": null, "method": "Periodic cells of alternating semiconductor and contact, each with two interfaces and its own orientation of the contact, which takes the strain. The learned potential PET-MAD chose each cell's endings and arrangement. Our DFT code then relaxed all but the semiconductor's middle in r²SCAN (PAW, 480 eV). A barrier joins r²SCAN's Fermi level to the bulk's HSE06 band edges through the electrostatic potential in that middle, with spin–orbit coupling in the valence edge. It is the named face's, and the interface energy is the mean of that face's and the opposite one's. The interface energy is against the bulk semiconductor and the strained contact, whose strain energy is the learned potential's, at the chemical potentials given, which are in the middle of any range that is left free, and against the pure element for any added atoms. That with no reservoir has each cell at the potentials that favour it least, of those that the two crystals allow. A relaxation has settled once its forces are under 0.12 eV/Å and the next step promises under 0.03 eV, or once they are under 0.35 eV/Å and two steps have gained under 0.03 eV.", "check_against_measurements": {"summary": "This method failed its comparison with measurements on such contacts. Against published electron barriers of 13 contacts on GaN and AlN, it was 1.16 eV off (root mean square), though studies of n-type and p-type layers differ by more than that among themselves. Within one study, the difference between two contacts was 1.00 eV off, which is worse than the 0.42 eV of predicting none. AlGaN₂, BN, most compounds and interface energies are unchecked. That comparison came before the search was made to favour stoichiometric faces, and a rerun of most of its cases was still worse than predicting none. The calculated gaps of GaN and AlN are 3.15 and 5.61 eV, against a measured 3.43 (Liu et al., MRS Proceedings) and 6.02 (Physical Review B 82, 075208, 2010). So these values are this method's, and aren't known to be a real contact's.", "properties": {}}, "notes": ["with one cell, the barrier is that of the arrangement found, and another search could give a different one", "on this polar face the barrier is rough, as the potential's slope in the semiconductor's middle is followed in a straight line to the face", "every interface is clean and at 0 K; the search lets the outer 3 to 4 Å of each crystal mix, which for a reactive metal can take up most or all of the contact, as that may be only 11 Å thick", "the search is short and can miss the lowest arrangement, and the barriers have no image lowering or band bending", "the k-mesh is shifted to leave out the zone's centre, so states at a band's very edge aren't sampled; a negative barrier means that the Fermi level lies in the band, and its size is rough", "VASP supplied the band edges' small steps from the k-mesh to the true extrema, and the spin–orbit shift", "in choosing the cells, any more or less N than a stoichiometric face has was priced at whichever end of the semiconductor's range of chemical potentials favours it least", "the search could add or remove outer atoms, so the element that meets the contact needn't be the one that usually ends this face"], "electron_barrier_eV": 2.36, "hole_barrier_eV": 3.25, "hse06_band_gap_eV": 5.61, "interface_energy_J_per_m2": 1.45, "interface_energy_with_no_reservoir_J_per_m2": 1.53, "values_are": "means over the cells", "cells_without_a_result": 0, "barrier_standard_error_eV": 0.27, "barrier_standard_error_is": "from the 0.27 eV by which such a contact's cells usually scatter", "chemical_potentials_against_the_elements_eV": {"Al": -1.63, "N": -1.63, "Au": -0.02, "Sn": -0.09}, "cells": [{"contact_face": "(0001)", "contact_strains_percent": [5.0, 5.0], "area_angstrom2": 25.1, "formula": "Al27Au16N27Sn6", "electron_barrier_eV": 2.36, "hole_barrier_eV": 3.25, "interface_energy_J_per_m2": 1.45, "rough_electron_barrier_at_the_opposite_face_eV": 3.19, "k_mesh": [6, 6, 1], "largest_force_eV_per_angstrom": 0.087, "relaxation_settled": true, "thickest_mixed_layer_angstrom": 0.0, "contact_atoms": 22, "contact_atoms_over_3.6_angstrom_from_the_semiconductors": 16, "structure_from_the_learned_potential": {"lattice_angstrom": [[0.0, 5.38, 0.0], [-4.659, -2.69, 0.0], [-0.76, -2.693, 39.982]], "species": ["Au", "Au", "Au", "Sn", "Au", "Sn", "N", "N", "N", "Al", "Al", "Al", "N", "N", "N", "Al", "Al", "Al", "N", "N", "N", "Al", "Al", "Al", "N", "N", "N", "Al", "Al", "Al", "N", "N", "N", "Al", "Al", "Al", "N", "N", "N", "Al", "Al", "Al", "N", "N", "N", "Al", "Al", "Al", "N", "N", "N", "Al", "Al", "Al", "N", "N", "N", "Al", "Al", "Al", "Au", "Au", "Au", "Sn", "Au", "Au", "Sn", "Au", "Sn", "Au", "Au", "Au", "Au", "Au", "Sn", "Au"], "cartesian_positions_angstrom": [[-1.433, 4.351, -14.817], [-3.019, 1.952, -14.835], [-0.149, 1.771, -14.797], [-4.647, -2.699, -12.432], [-1.561, 2.687, -12.44], [-3.096, 0.001, -12.464], [-4.659, 2.687, -10.241], [-3.106, -0.003, -10.256], [-1.554, 2.686, -10.227], [-0.006, 1.797, -9.663], [-1.557, 4.472, -9.662], [-3.097, 1.791, -9.662], [-4.657, -0.899, -7.772], [-3.108, 1.789, -7.771], [-1.554, -0.895, -7.771], [-1.554, 2.689, -7.171], [-3.107, -0.002, -7.166], [-0.0, -0.002, -7.168], [-3.106, -0.002, -5.273], [-0.001, -0.001, -5.275], [-1.554, 2.688, -5.278], [-0.001, 1.792, -4.677], [-1.553, 4.481, -4.677], [-3.106, 1.792, -4.677], [0.0, 1.793, -2.781], [-1.553, 4.483, -2.781], [-3.106, 1.793, -2.781], [-3.106, 0.0, -2.193], [0.0, 0.0, -2.193], [-1.553, 2.69, -2.193], [-3.106, 0.0, -0.294], [0.0, 0.0, -0.294], [-1.553, 2.69, -0.294], [0.0, 1.793, 0.294], [-1.553, 4.483, 0.294], [-3.106, 1.793, 0.294], [0.0, 1.793, 2.193], [-1.553, 4.483, 2.193], [-3.106, 1.793, 2.193], [-3.106, 0.0, 2.781], [0.0, 0.0, 2.781], [-1.553, 2.69, 2.781], [-3.107, -0.0, 4.695], [-0.0, -0.001, 4.687], [-1.552, 2.689, 4.695], [-0.0, 1.788, 5.261], [-1.55, 4.485, 5.258], [-3.109, 1.795, 5.258], [-3.11, 1.799, 7.178], [0.001, 1.783, 7.185], [-1.548, -0.889, 7.178], [-3.106, 0.005, 7.72], [-1.552, 2.696, 7.719], [-4.658, 2.683, 7.755], [-3.119, 0.012, 9.64], [-1.545, 2.706, 9.638], [-4.656, 2.671, 9.725], [-0.005, 1.799, 10.224], [-1.589, -0.889, 10.269], [-3.07, 1.8, 10.271], [-2.123, 0.596, 12.532], [-2.413, 3.277, 12.614], [-4.59, -0.522, 12.783], [-4.637, 2.024, 13.84], [-3.652, 0.498, 15.98], [-0.742, 0.838, 16.036], [-2.333, 3.263, 15.82], [-0.804, 2.799, 18.237], [-2.265, 0.067, 18.473], [-3.827, 2.708, 18.304], [-0.604, 1.007, 20.631], [-2.289, 3.44, 20.647], [-3.989, 0.95, 20.624], [-2.282, 0.014, 22.723], [-3.859, 2.685, 23.008], [-0.744, 2.704, 22.963]]}, "structure_relaxed_in_r2scan": {"lattice_angstrom": [[0.0, 5.38, 0.0], [-4.659, -2.69, 0.0], [-0.599, -2.681, 39.899]], "species": ["Au", "Au", "Au", "Sn", "Au", "Sn", "N", "N", "N", "Al", "Al", "Al", "N", "N", "N", "Al", "Al", "Al", "N", "N", "N", "Al", "Al", "Al", "N", "N", "N", "Al", "Al", "Al", "N", "N", "N", "Al", "Al", "Al", "N", "N", "N", "Al", "Al", "Al", "N", "N", "N", "Al", "Al", "Al", "N", "N", "N", "Al", "Al", "Al", "N", "N", "N", "Al", "Al", "Al", "Au", "Au", "Au", "Sn", "Au", "Au", "Sn", "Au", "Sn", "Au", "Au", "Au", "Au", "Au", "Sn", "Au"], "cartesian_positions_angstrom": [[-1.682, 4.336, -14.808], [-2.975, 1.768, -14.867], [-0.142, 1.91, -14.79], [-4.649, -2.682, -12.461], [-1.566, 2.692, -12.406], [-3.102, 0.006, -12.432], [-4.652, 2.691, -10.225], [-3.1, 0.001, -10.205], [-1.548, 2.691, -10.186], [-0.001, 1.795, -9.661], [-1.544, 4.478, -9.661], [-3.096, 1.799, -9.66], [-4.655, -0.898, -7.75], [-3.105, 1.795, -7.749], [-1.548, -0.894, -7.75], [-1.55, 2.691, -7.174], [-3.103, 0.001, -7.174], [0.003, 0.001, -7.17], [-3.104, 0.0, -5.267], [0.002, 0.001, -5.265], [-1.551, 2.69, -5.267], [0.002, 1.794, -4.686], [-1.552, 4.483, -4.686], [-3.104, 1.794, -4.686], [0.0, 1.793, -2.781], [-1.553, 4.483, -2.781], [-3.106, 1.793, -2.781], [-3.106, 0.0, -2.193], [0.0, 0.0, -2.193], [-1.553, 2.69, -2.193], [-3.106, 0.0, -0.294], [0.0, 0.0, -0.294], [-1.553, 2.69, -0.294], [0.0, 1.793, 0.294], [-1.553, 4.483, 0.294], [-3.106, 1.793, 0.294], [0.0, 1.793, 2.193], [-1.553, 4.483, 2.193], [-3.106, 1.793, 2.193], [-3.106, 0.0, 2.781], [0.0, 0.0, 2.781], [-1.553, 2.69, 2.781], [-3.11, -0.002, 4.685], [-0.004, -0.002, 4.678], [-1.556, 2.687, 4.685], [-0.004, 1.786, 5.27], [-1.554, 4.483, 5.269], [-3.113, 1.793, 5.269], [-3.118, 1.794, 7.17], [-0.007, 1.776, 7.173], [-1.556, -0.896, 7.17], [-3.116, -0.001, 7.744], [-1.557, 2.688, 7.744], [-4.667, 2.677, 7.786], [-3.134, 0.002, 9.635], [-1.545, 2.69, 9.636], [-4.672, 2.661, 9.722], [-0.008, 1.787, 10.271], [-1.607, -0.903, 10.288], [-3.076, 1.793, 10.292], [-2.175, 0.456, 12.53], [-2.577, 3.146, 12.566], [-4.708, -0.592, 12.784], [-4.723, 1.89, 13.975], [-3.502, 0.632, 16.178], [-0.672, 1.095, 15.904], [-2.446, 3.345, 15.709], [-0.904, 2.855, 18.141], [-2.148, 0.014, 18.57], [-3.875, 2.814, 18.23], [-0.469, 1.077, 20.615], [-2.214, 3.379, 20.668], [-3.983, 0.996, 20.461], [-2.25, 0.115, 22.574], [-3.809, 2.647, 22.903], [-0.639, 2.738, 23.009]]}}], "notes_on_the_results": {"notes": ["the search could add or remove atoms at the chemical potentials given, as if from a reservoir, and the interface energy includes what that gained; had the two crystals been their only source, with pure elements left over, the same cells would give 1.53 J/m², or less if those elements reacted in turn"]}, "run_times": ["structure search with the learned potential PET-MAD (76 atoms): 359 s on 16 vCPUs (AMD EPYC).", "r²SCAN relaxation in our DFT code (76 atoms): 234 s on 16 vCPUs (AMD EPYC).", "r²SCAN single point in our DFT code (76 atoms): 130 s on 16 vCPUs (AMD EPYC)."]}